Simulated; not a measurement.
{"formula": "Sc3C2Br", "space_group": "P6_3/mmc", "property": "spin–orbit splittings at the band edges", "method": {"name": "r²SCAN with spin–orbit coupling", "program": "dft", "known_error": "In our tests on 11 semiconductors with no atom heavier than tellurium, r²SCAN's split-off energies were typically 5% under the measured ones (in Carrier and Wei, arXiv:cond-mat/0403409), while its gaps are usually too narrow, and its spin splittings have had only one test against measurement (Sakano et al., arXiv:1205.3005)."}, "notes": ["The bands, and so the gap, were made self-consistent with spin–orbit coupling, with no atom moved.", "The crystal has an inversion, which with time reversal keeps every level twofold, so no band's spins are split.", "The remaining notes are on the crystal's structure and ground state.", "In an intermetallic compound, boride, carbide or silicide of a transition metal, the gap in r²SCAN can be too wide as well as too narrow."], "structure": {"cell": {"a": 3.431, "c": 18.541}, "sites": [["Sc", "2a", 0, 0, 0], ["Sc", "4f", "1/3", "2/3", 0.1319], ["C", "4f", "1/3", "2/3", 0.578], ["Br", "2b", 0, 0, 0.25]], "relaxed_in": "r²SCAN", "starting_structure": "a guess, made by putting other elements into another crystal's structure, and relaxing or resizing it with learned potentials"}, "values": {"r²SCAN_gap_without_the_coupling_eV": 0.85, "r²SCAN_gap_with_the_coupling_eV": 0.83, "valence_top_at": "Γ", "conduction_bottom_at": "M", "valence_spin_splitting_meV": 0, "valence_spin_splitting_coefficient_α_eV_Å": 0, "conduction_spin_splitting_meV": 0, "conduction_spin_splitting_coefficient_α_eV_Å": 0}, "ground_state": {"method": "r²SCAN", "program": "dft", "energy_above_hull_meV_per_atom": 0, "magnetic_order": "none"}, "notes_on_the_results": {"notes": ["Without the coupling, neither edge is a threefold level that lies clear of the other bands, so no split-off energy is given."]}, "run_times": {"this_property": ["r²SCAN+SOC single point with band energies (12 atoms, 128 k-points, with a search for the band edges over many further k-points): 15 s on 16 vCPUs (Intel Xeon)."]}}